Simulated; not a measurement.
{"formula": "NiTiO3", "space_group": "R-3", "property": "the electronic and static permittivities, Born charges and optical vibrations at Γ", "method": {"name": "the dielectric response, starting from the crystal as relaxed in r²SCAN", "program": "our DFT code", "run_in": "PBEsol+U", "as_run": ["Perturbation theory here doesn't take r²SCAN with spin, so the crystal was relaxed again in PBEsol+U, with a U of 6.2 eV on Ni. Its cell is then 0.5% larger, and its gap on the k-mesh is 3.05 eV."], "in_general": "Perturbation theory gives the electronic permittivity and Born charges, without dispersion corrections. Where it can't take the ground state's functional, the crystal is relaxed in another. Harmonic vibrations give the ions' part. Against measurements, r²SCAN's electronic permittivity was typically 5% off (HSE06's 2%), at worst 31% high or 66% low, and the top frequency 3%. Across 120 crystals, r²SCAN's static permittivity was typically 4% off below 20, and 21% above. Our DFT code gives the electrons' response and force constants. A repeat uses VASP. Our own scripts take slopes where VASP gives only forces or Berry phases, impose symmetry and sum rules, find the modes, and apply Gonze and Lee's formulas.", "caveats": ["In our tests on other crystals, without a U, PBEsol's electronic permittivity was typically 10% above measurement, and more at narrow gaps."]}, "notes": ["Our DFT code calculated the response to a field and the vibrations at Γ by perturbation theory in PBEsol+U, for the relaxed crystal, in its magnetic order."], "values": {"electronic_permittivity": 5.95, "static_permittivity": 20.1, "refractive_index": 2.44, "birefringence": 0.193, "lowest_optical_vibration_at_Γ_in_cm⁻¹": 191, "highest_vibration_at_Γ_without_the_longitudinal_shift_in_cm⁻¹": 702, "highest_vibration_at_Γ_with_the_longitudinal_shift_in_cm⁻¹": 761}, "structure": {"cell": {"a": 5.025, "c": 13.726}, "sites": [["Ni", "6c", 0, 0, 0.1507], ["Ti", "6c", 0, 0, 0.3567], ["O", "18f", 0.0141, 0.6997, 0.2528]], "relaxed_in": "r²SCAN", "starting_structure": "a measured one from the Crystallography Open Database"}, "notes_on_the_results": {"notes": ["Perturbation theory here doesn't take r²SCAN with spin, so the crystal was relaxed again in PBEsol+U, with a U of 6.2 eV on Ni. Its cell is then 0.5% larger, and its gap on the k-mesh is 3.05 eV. In our tests on other crystals, without a U, PBEsol's electronic permittivity was typically 10% above measurement, and more at narrow gaps.", "Electronic permittivity ε∞, with the ions held: 6.27 in the plane of a and b and 5.33 along c, with a mean of 5.95. Well below the gap and above the vibrations, the mean gives a refractive index of 2.440, and the birefringence is 0.193, with the lower index for a field along c.", "Born charges in e, as means over directions: Ni +2.40, Ti +5.09 (principal values +3.65, +5.82 and +5.82), O −2.50 (principal values −3.81, −2.38 and −1.31).", "Static permittivity, with the ions free and the cell held: 23.0 in the plane of a and b and 14.3 along c, with a mean of 20.1. Of the 14.1 that the ions add to the mean, 6.67 comes from the vibration at 296 cm⁻¹ (kinetic energy 80% O and 14% Ni), 2.28 from that at 536 cm⁻¹ (86% O and 14% Ti) and 1.86 from that at 280 cm⁻¹ (53% Ni and 44% O). The lowest vibration that adds 0.1 or more is at 232 cm⁻¹ (46% Ni and 45% Ti), and adds 0.55. The polar vibrations' mean frequency, weighted by what each adds and taken over inverse squares, is 327 cm⁻¹.", "Optical vibrations at Γ, without the longitudinal shift, run from 191 to 702 cm⁻¹, and number 27. The lowest one's kinetic energy is 79% Ni and 19% Ti, and the highest one's 98% O. With the field that a long polar wave brings, the highest frequency in any direction is 761 cm⁻¹, and that vibration's kinetic energy is 70% O and 28% Ti."]}, "run_times": {"this_calculation": ["Our DFT code, PBEsol+U single point (20 atoms, 49 k-points, spin-polarised): 30 s on 4 vCPUs (Intel Xeon).", "Our DFT code, PBEsol+U single point (20 atoms, 242 k-points, spin-polarised): 14 s on 16 vCPUs (Intel Xeon).", "Our DFT code, PBEsol+U relaxation (20 atoms, 49 k-points, spin-polarised, 6 steps): 59 s on 16 vCPUs (Intel Xeon).", "Our DFT code, PBEsol+U single point with band energies, 3 runs (20 atoms, 242 k-points, spin-polarised): from 16 s (bands at 30 k-points) to 69 s (bands at 31 k-points) on 16 vCPUs (Intel Xeon), summing to 2.3 min.", "Our DFT code, PBEsol+U DFPT Γ-point phonons, permittivity and Born charges with their ground state (20 atoms, 49 k-points, 128-point k-mesh for the field's response in a reduced basis, spin-polarised): 25 min on 16 vCPUs (Intel Xeon).", "Together these used 7.5 vCPU-hours."]}}